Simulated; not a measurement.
{"molecule": "Ni(OMe)2", "what": "The cross section and rate for the ionisation of dimethoxonickel by electrons, with its polarisability, in the gas", "formula": "C2H6NiO2", "ligands": {"OMe": "methoxo"}, "about": "Each species is calculated as one molecule in vacuum, in its lowest form found. Molecules are chosen to fill series, and some have never been made.", "series": ["The ions of M(OMe)2, in the gas", "The ions of NiX2, in the gas"], "method": {"structure": "The lowest form found of the neutral, a triplet, from starts that the learned potential OrbMol-v2 proposed. It was relaxed in ωB97X-D3(BJ), in PySCF.", "cross_section": "The binary-encounter-Bethe (BEB) model of Kim and Rudd (Phys. Rev. A 50, 3954), a formula with no fitted constant, on the binding and kinetic energies of Hartree–Fock orbitals from PySCF 2.15.1. Those are in def2-TZVP. The level with the largest share (62%) of the orbital that ωB97X-D3(BJ)'s ion lacks is moved to ωB97M-V's vertical ionisation energy, as is any that lies above that, and the others keep Hartree–Fock's energies, which are often too deep. The rates depend strongly on those levels, so they're rougher than the peak. It's the total over all the ions that a collision gives, but leaves out excitation followed by autoionisation. Orbitals of like energies are listed together. Atoms beyond Ne have that basis uncontracted, and SBKJC core potentials, after Huo and Kim (Chem. Phys. Lett. 319, 576). Ionisation from those cores is left out.", "on_G₀W₀'s_levels": "The same sum, on ωB97X-D3(BJ)'s orbitals in that basis, with their binding energies from PySCF's G₀W₀ (density-fitted, by analytic continuation), and with no level moved. Each estimates a band of the photoelectron spectrum, without spin–orbit coupling, though beyond about 20 eV a real band often breaks up into satellites. Levels that DFT puts deeper than 40 eV only keep DFT's energies, and are marked so. A level's make-up is Löwdin's, in the free atoms' orbitals. Each spin has levels of its own, which only roughly stand for the ion's multiplets.", "dipole_and_polarisability": "ωB97M-V without its VV10 term, in PySCF, with all electrons in x2c-TZVPPall and diffuse functions. The polarisability is the electronic part alone, from the dipole in small static fields."}, "checks_against_measurements": ["On 1 measured peak cross section of a transition metal's compound, BEB on Hartree–Fock's levels is off by 0.30 Å² (2.0%), but that is too few to judge. BEB on G₀W₀'s levels is off by 9.7%.", "The rates, and the cross sections away from the peak, aren't checked.", "On 23 measured first photoelectron bands of transition metals' compounds (mostly closed shells), G₀W₀ is off by a mean of 0.25 eV (2.6%) and at most 0.7 eV, which passes the limit of 5% that was set beforehand. Their deeper levels aren't checked.", "On 16 measured polarisabilities (of hydrides, halides, three metallocenes and OsO4), ωB97M-V is off by a mean of 0.31 Å³ (3.6%), which passes the limit of 6% that was set beforehand, as do its trends. It had no case like this one, so this counts as unchecked."], "doubts": ["Some of these results are doubtful; see the notes after them."], "vertical_ionisation_energy_eV": {"ωB97M-V": 9.43, "PBE0-D3(BJ)": 9.21, "r²SCAN-D4": 8.74, "B2GP-PLYP-D3(BJ)": 9.73, "CCSD(T)": 9.48}, "Hartree–Fock_orbitals_[binding_eV,kinetic_eV,electrons]": [[11.1, 66.5, 1, "moved to the ionisation energy"], [11.3, 65.1, 1], [11.4, 52.7, 2], [11.6, 51.8, 3], [11.6, 63.7, 1], [14.3, 137.1, 1], [14.9, 105.3, 1], [15.9, 96.2, 1], [16.0, 50.0, 3], [16.2, 43.4, 2], [16.3, 33.8, 2], [16.5, 37.0, 2], [16.8, 226.4, 1], [17.7, 167.6, 1], [18.8, 138.7, 1], [19.1, 242.7, 2], [20.0, 174.1, 1], [21.3, 232.1, 2], [24.2, 43.2, 2], [24.7, 49.2, 1], [24.8, 58.7, 1], [35.2, 71.1, 4], [86.4, 125.6, 3], [93.5, 127.6, 3], [133.0, 66.2, 1], [139.0, 67.0, 1], [306.3, 436.0, 4], [558.1, 794.4, 4]], "BEB_cross_section_Å²": {"10 eV": 0.0253, "12 eV": 0.237, "15 eV": 1.1, "20 eV": 3.1, "30 eV": 6.55, "50 eV": 9.89, "70 eV": 11.0, "100 eV": 11.2, "200 eV": 9.72, "500 eV": 6.22, "1000 eV": 3.92}, "its_peak": {"eV": 92, "Å²": 11.3}, "BEB_rate_coefficient_for_Maxwellian_electrons_m³_per_s": {"kT = 2 eV": {"value": 1.7e-16, "with_the_methods'_highest_and_lowest_ionisation_energies": [1.6e-16, 2e-16]}, "kT = 3 eV": {"value": 1.6e-15, "with_the_methods'_highest_and_lowest_ionisation_energies": [1.5e-15, 1.7e-15]}, "kT = 5 eV": {"value": 1.1e-14, "with_the_methods'_highest_and_lowest_ionisation_energies": [1.1e-14, 1.2e-14]}, "kT = 10 eV": {"value": 6.5e-14, "with_the_methods'_highest_and_lowest_ionisation_energies": [6.5e-14, 6.7e-14]}}, "on_G₀W₀'s_levels": {"G₀W₀_levels_[binding_eV,kinetic_eV,electrons,make-up]": [[9.7, 95.8, 1, "70% O 2p"], [9.9, 90.7, 1, "63% O 2p"], [10.1, 54.8, 2, "76% O 2p"], [10.5, 150.5, 1, "56% Ni 3d, 23% O 2p"], [10.6, 108.9, 1, "44% O 2p, 33% Ni 3d"], [10.6, 127.4, 1, "40% Ni 3d, 36% O 2p"], [10.6, 236.0, 1, "99% Ni 3d"], [10.8, 55.1, 2, "72% O 2p"], [11.0, 186.3, 1, "75% Ni 3d"], [11.3, 183.1, 1, "61% Ni 3d"], [12.0, 243.4, 2, "100% Ni 3d"], [13.8, 140.9, 2, "50% Ni 3d, 29% C 2p"], [15.0, 49.0, 2, "52% O 2p, 28% C 2p"], [15.2, 31.3, 1, "51% C 2p, 26% H 1s"], [15.3, 109.0, 2, "38% Ni 3d, 28% O 2p"], [15.4, 37.8, 5, "45% C 2p, 28% O 2p"], [16.3, 75.9, 1, "42% O 2p, 22% C 2p"], [16.6, 88.8, 1, "38% O 2p, 24% Ni 3d"], [22.0, 47.6, 4, "35% C 2s, 30% H 1s"], [30.1, 71.4, 3, "67% O 2s"], [30.5, 72.2, 1, "66% O 2s"], [74.3, 125.3, 3, "100% Ni 3p", "DFT's"], [76.4, 126.3, 2, "100% Ni 3p", "DFT's"], [78.2, 126.8, 1, "99% Ni 3p", "DFT's"], [115.4, 66.0, 1, "99% Ni 3s", "DFT's"], [117.9, 66.4, 1, "99% Ni 3s", "DFT's"], [280.5, 435.6, 4, "99% C 1s", "DFT's"], [522.5, 793.9, 4, "100% O 1s", "DFT's"]], "BEB_cross_section_Å²": {"10 eV": 0.0118, "12 eV": 0.55, "15 eV": 1.66, "20 eV": 4.23, "30 eV": 8.09, "50 eV": 11.8, "70 eV": 13.0, "100 eV": 13.2, "200 eV": 11.5, "500 eV": 7.43, "1000 eV": 4.71}, "its_peak": {"eV": 92, "Å²": 13.3}, "BEB_rate_coefficient_for_Maxwellian_electrons_m³_per_s": {"kT = 2 eV": 2.9e-16, "kT = 3 eV": 2.3e-15, "kT = 5 eV": 1.5e-14, "kT = 10 eV": 8.3e-14}, "agreement": "Its first level, at 9.70 eV, is 3% above ωB97M-V's vertical ionisation energy without its spin–orbit shift. Its peak is 18% above that on Hartree–Fock's levels, and its rate at kT = 3 eV is 50% above theirs."}, "in_ωB97M-V": {"dipole_moment_D": 0.01, "mean_polarisability_Å³": 10.0}, "atoms_in_ωB97X-D3(BJ)_Å": "Ni 0.000 0.000 0.000; C 2.182 -1.923 -0.524; O 0.906 -1.435 -0.235; H 2.252 -2.978 -0.235; H 2.393 -1.848 -1.597; H 2.956 -1.366 0.019; C -2.174 1.934 0.522; O -0.902 1.437 0.233; H -2.962 1.271 0.145; H -2.308 2.047 1.605; H -2.304 2.919 0.059", "notes_on_the_results": {"doubts": ["In ωB97M-V, Ni(OMe)2⁺ at the neutral's structure is a mixture of spins (⟨S²⟩ is 1.47, against 0.75 for a pure doublet), and no energy is corrected for that."]}, "run_times": ["ωB97X-D3(BJ) relaxations of a neutral species, with its vibrations, and its single points in four functionals and with spin–orbit coupling, and its ions at that structure, its Hartree–Fock orbitals and its dipole in small fields, in PySCF (11 atoms): 2,468 s on 4 vCPUs (Intel Xeon).", "ωB97X-D3(BJ) single points of a neutral and its cation, with the neutral's Hartree–Fock orbitals and G0W0 levels, in PySCF (11 atoms): 121 s on 4 vCPUs (Intel Xeon)."]}